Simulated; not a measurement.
{"formula": "CdAl2Br8", "space_group": "C2/m", "property": "effective masses", "method": {"name": "r²SCAN+rVV10 without spin–orbit coupling or phonons, as the bare bands' conductivity masses, averaged over each edge's carriers at 300 K", "program": "The DFT code and BoltzTraP2 26.3.1", "known_error": "We have no test on bands as narrow as its holes', whose masses depend strongly on the functional, and whose real carriers often hop as small polarons, while in our tests the electrons' masses of 12 semiconductors were 8% off HSE06's."}, "notes": ["A carrier's mass is the harmonic mean over directions.", "The distance to the next band is the least at one k-point, among the states within 0.1 eV of the edge.", "The remaining notes are on the crystal's structure and ground state.", "The gap of a halide in r²SCAN+rVV10 is typically 25 to 35% too narrow, by our tests."], "caution": "The crystal's structure or ground state is in some doubt; see the notes after the results.", "values": {"electron_mass_mₑ": 0.66, "electron_masses_by_direction_mₑ": {"at 12° from a": 0.5, "along b": 0.77, "at 12° from the normal to the ab plane": 0.8}, "electron_density_of_states_mass_mₑ": 0.63, "effective_density_of_conduction_states_at_300_K_per_cm3": 1.2e+19, "conduction_bottom_at": "Γ", "distance_to_the_next_conduction_band_eV": 1.18, "hole_mass_mₑ": 3.0, "hole_masses_by_direction_mₑ": {"along b": 1.5, "at 10° from the normal to the ab plane": 5.5, "at 10° from a": 7.6}, "hole_density_of_states_mass_mₑ": 3.2, "effective_density_of_valence_states_at_300_K_per_cm3": 1.5e+20, "valence_top_at": "Γ", "distance_to_the_next_valence_band_eV": 0.07}, "structure": {"cell": {"a": 13.517, "b": 8.039, "c": 6.379, "beta": 93.79}, "sites": [["Cd", "2a", 0, 0, 0], ["Al", "4i", 0.1791, 0, 0.6281], ["Br", "4i", 0.1763, 0, 0.2633], ["Br", "4i", 0.3402, 0, 0.7486], ["Br", "8j", 0.0906, 0.2275, 0.75]], "relaxed_in": "r²SCAN+rVV10", "starting_structure": "a calculated one from the Alexandria database"}, "ground_state": {"method": "r²SCAN+rVV10", "program": "dft", "energy_above_hull_meV_per_atom": 7, "magnetic_order": "none"}, "notes_on_the_results": {"notes": ["The remaining notes are on the crystal's structure and ground state.", "The crystal's relaxation moved far from the starting structure.", "The crystal lies 7 meV per atom above another structure of this formula, one from the Materials Project in space group Pc."]}, "run_times": {"this_property": ["r²SCAN+rVV10 single point with band energies, 5 runs (11 atoms, 30 k-points): from 5 s (bands at 48 k-points) to 18 s (bands at 320 k-points) on 16 vCPUs, summing to 64 s.", "r²SCAN+rVV10 single point with band energies (11 atoms, 30 k-points, bands at 7 k-points): 7 s on 4 vCPUs (Intel Xeon).", "BoltzTraP2, band interpolation and Boltzmann transport (11 atoms, 7 bands, 574 irreducible k-points): 17 s on 4 vCPUs (Intel Xeon).", "Together these used 19 vCPU-minutes."]}}